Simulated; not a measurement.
{"formula": "Zr5Fe4Pd", "space_group": "P4/mmm", "property": "plasma frequency and Fermi velocity", "method": {"name": "r²SCAN", "program": "The DFT code and BoltzTraP2 26.3.1", "known_error": "In our tests on 28 metals, its plasma frequencies missed the measured ones by 13% in the median and were mostly too high, most of all in the magnets Fe and FeSn, at 1.7 and 2.6 times the measured."}, "notes": ["BoltzTraP2 interpolated the bands from 7585 irreducible k-points. The sums over the Fermi surface are at 300 K, without spin–orbit coupling. The plasma frequency is Drude's, unscreened. All electrons are taken to have one mean free path λ, which isn't calculated. Correlations that make electrons heavier are left out.", "These are the figures of the magnetic order that is given, and can change much with that order.", "The remaining notes are on the crystal's structure and ground state.", "r²SCAN puts the magnetic metals Cr, Fe and Co too low in energy beside many of their compounds, so one that has been made can seem unstable, most of all where that element is among its competing phases.", "r²SCAN can give a metal moments that are too large, or that the real one lacks, and can choose the wrong order."], "caution": "The crystal's structure or ground state is in some doubt; see the notes after the results.", "structure": {"cell": {"a": 3.23, "c": 16.358}, "sites": [["Zr", "1a", 0, 0, 0], ["Zr", "2g", 0, 0, 0.1971], ["Zr", "2g", 0, 0, 0.3906], ["Fe", "2h", 0.5, 0.5, 0.0983], ["Fe", "2h", 0.5, 0.5, 0.2986], ["Pd", "1d", 0.5, 0.5, 0.5]], "relaxed_in": "r²SCAN", "starting_structure": "a calculated one from the Alexandria database"}, "values": {"plasma_frequency_eV": 3.69, "rms_fermi_velocity_1e5_m_per_s": 3.41, "resistivity_times_mean_free_path_1e-16_ohm_m2": 14.6, "lowest_plasma_frequency_eV": 2.0, "highest_plasma_frequency_eV": 4.3, "resistivity_times_mean_free_path_along_best_axis_1e-16_ohm_m2": 11.0, "resistivity_times_mean_free_path_along_worst_axis_1e-16_ohm_m2": 42.1}, "ground_state": {"method": "r²SCAN", "program": "dft", "energy_above_hull_meV_per_atom": 103, "magnetic_order": "antiferromagnetic", "kind_of_order_is_decided_in_this_method": false}, "notes_on_the_results": {"notes": ["The plasma frequency is 4.30 eV in the ab plane and 2.00 along c, with a root mean square of 3.69. On their own k-mesh, these sums have 0.77 states per eV and atom at the Fermi level.", "The resistivity times λ is 11.0 × 10⁻¹⁶ Ω m² in the ab plane and 42.1 along c, with a harmonic mean of 14.6.", "The remaining notes are on the crystal's structure and ground state.", "The magnetic order is undecided, since the lowest states are too close to rank with confidence."]}, "run_times": {"this_property": ["r²SCAN single point with band energies, 56 runs (20 atoms, 256 k-points, spin-polarised): from 71 s (bands at 36 k-points) to 3.1 min (bands at 160 k-points) on 16 vCPUs (AMD EPYC), summing to 1.8 h.", "BoltzTraP2, band interpolation and Boltzmann transport, 6 runs (20 atoms): from 5 s (38 bands, 36 irreducible k-points) to 1.8 min (40 bands, 2,976 irreducible k-points) on 4 vCPUs (Intel Xeon), summing to 2.6 min.", "BoltzTraP2, band interpolation and Boltzmann transport (20 atoms, 40 bands, 7,585 irreducible k-points): 4.9 min on 32 vCPUs (Intel Xeon).", "Together these used 31 vCPU-hours."]}}